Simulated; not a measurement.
{"material": "amorphous Ti₀.₆Ga₀.₄O₁.₃₁N₀.₃₃ on GaN", "family": "amorphous insulators on GaN and silicon carbide", "design": {"channel": "GaN", "host": "Ti", "guest": "Ga", "share": 0.4, "nitrogen": 0.2}, "what": "one periodic stack of amorphous Ti₀.₆Ga₀.₄O₁.₃₁N₀.₃₃ and GaN(0001), with two interfaces", "formula": "Ga138Ti27H18N136O66", "method": "Quenched from the melt with the learned potential PET-MAD, and partly relaxed in r²SCAN with the channel's inner planes held. The barriers use this stack's line-up, HSE06 edges for the channel, and dielectric-dependent PBE0 edges for the vibrating glass. The channel is two mirrored halves, whose backs are capped with hydrogen and face each other across a gap.", "check_against_measurements": {"summary": "Barriers for holes were compared with 18 photoemission values from three groups, mostly of simple oxides on GaN. A change of insulator within one group's values was 0.63 eV off, against 1.03 eV for predicting no change, but among the metal oxides alone it was hardly better than predicting no change. Barriers for electrons failed the same check (1.6 eV off, no better than no change), and oxynitrides, the interface's own dipole and the other properties are unchecked.", "properties": {"barrier for holes": {"bar": "missed, with an error in a change of 0.63 eV, where 0.5 was allowed and predicting no change gives 1.03", "least_change_taken_as_resolved": "0.65 eV"}}, "failed": {"barrier for electrons": "an error in a change of 1.63 eV, against a bar of 0.50 and 1.60 for predicting no change"}}, "known_limit": "Against 12 measured cases on GaN and SiC, ten of this method's conduction edges were within about 0.8 eV, as often high as low. MgO's was about 3 eV too low, and that of an oxide of Al and Ti 1.5 eV too high. So a change in the barrier for electrons between insulators was no better than predicting none.", "caveats": ["By our own rule, a cell is partly crystallised if its cations' strongest Bragg peak is over half a perfect crystal's. Glassy ones have 0.15 to 0.4 of it, and some lie between.", "The hybrid's gaps of these glasses can miss those of real films by about 2 eV either way. Silica's is 9.9 eV against a measured 8.9 (Afanas'ev and Stesmans, 2000), and MgO's barriers on GaN are 2.3 eV for holes and 0.1 for electrons, against a measured 1.2 and 2.8 (Supardan and colleagues, 2019)."], "against_photoemission": "This very pair wasn't compared. In the check's TiO₂ on GaN, the insulator's conduction edge over the channel's valence edge is 0.53 eV above one group's measured value, and the barrier for holes is 0.34 eV above one group's measured value. Nitrogen moves the valence edge, and this design may miss by another amount.", "quench_ps": 13.8, "partly_crystallised": false, "strongest_bragg_peak_of_the_cations": 0.32, "barriers_ev": {"electrons": 0.574, "holes": 0.318}, "r2scan_gap_at_one_k_point_ev": 1.595, "largest_force_left_ev_angstrom": 0.062, "structure_from_learned_potential": {"lattice_angstrom": [[9.567, 5.524, 0.0], [-9.567, 5.524, 0.0], [0.0, 0.0, 45.856]], "sites_fractional": [["Ga", 0.9957, 0.5005, 0.6096], ["Ga", 0.1637, 0.8307, 0.6113], ["Ga", 0.0019, 0.0048, 0.6114], ["Ga", 0.1665, 0.3341, 0.6098], ["Ga", 0.3392, 0.6706, 0.6123], ["Ga", 0.3324, 0.1677, 0.6112], ["Ga", 0.4977, 0.5017, 0.6132], ["Ga", 0.6665, 0.8398, 0.6118], ["Ga", 0.4995, 0.0021, 0.6083], ["Ga", 0.6646, 0.3332, 0.6114], ["Ga", 0.8275, 0.6682, 0.6097], ["Ga", 0.8344, 0.1704, 0.6141], ["N", 0.1685, 0.666, 0.5986], ["N", 0.3289, 0.9989, 0.5972], ["N", 0.1673, 0.1677, 0.5965], ["N", 0.3335, 0.5023, 0.5981], ["N", 0.5001, 0.8355, 0.5966], ["N", 0.4994, 0.3363, 0.5983], ["N", 0.6597, 0.6696, 0.5978], ["N", 0.835, 0.0048, 0.5983], ["N", 0.6688, 0.1692, 0.5977], ["N", 0.8285, 0.5016, 0.5969], ["N", 0.999, 0.8349, 0.5983], ["N", 0.9992, 0.3348, 0.5979], ["Ga", 0.1677, 0.6668, 0.5553], ["Ga", 0.3324, 1.0, 0.5547], ["Ga", 0.1668, 0.1665, 0.5546], ["Ga", 0.334, 0.5006, 0.5553], ["Ga", 0.5002, 0.833, 0.5546], ["Ga", 0.5, 0.3341, 0.5554], ["Ga", 0.6647, 0.6669, 0.5552], ["Ga", 0.8335, 0.001, 0.5556], ["Ga", 0.668, 0.1675, 0.5551], ["Ga", 0.8322, 0.4999, 0.5546], ["Ga", 0.0002, 0.8341, 0.5552], ["Ga", 0.9994, 0.3327, 0.5551], ["N", 0.0, 0.5, 0.5413], ["N", 0.1667, 0.8333, 0.5413], ["N", 0.0, 0.0, 0.5413], ["N", 0.1667, 0.3333, 0.5413], ["N", 0.3333, 0.6667, 0.5413], ["N", 0.3333, 0.1667, 0.5413], ["N", 0.5, 0.5, 0.5413], ["N", 0.6667, 0.8333, 0.5413], ["N", 0.5, 0.0, 0.5413], ["N", 0.6667, 0.3333, 0.5413], ["N", 0.8333, 0.6667, 0.5413], ["N", 0.8333, 0.1667, 0.5413], ["Ga", 0.0, 0.5, 0.4986], ["Ga", 0.1667, 0.8333, 0.4986], ["Ga", 0.0, 0.0, 0.4986], ["Ga", 0.1667, 0.3333, 0.4986], ["Ga", 0.3333, 0.6667, 0.4986], ["Ga", 0.3333, 0.1667, 0.4986], ["Ga", 0.5, 0.5, 0.4986], ["Ga", 0.6667, 0.8333, 0.4986], ["Ga", 0.5, 0.0, 0.4986], ["Ga", 0.6667, 0.3333, 0.4986], ["Ga", 0.8333, 0.6667, 0.4986], ["Ga", 0.8333, 0.1667, 0.4986], ["N", 0.1667, 0.6667, 0.4846], ["N", 0.3333, 1.0, 0.4846], ["N", 0.1667, 0.1667, 0.4846], ["N", 0.3333, 0.5, 0.4846], ["N", 0.5, 0.8333, 0.4846], ["N", 0.5, 0.3333, 0.4846], ["N", 0.6667, 0.6667, 0.4846], ["N", 0.8333, 1.0, 0.4846], ["N", 0.6667, 0.1667, 0.4846], ["N", 0.8333, 0.5, 0.4846], ["N", 0.0, 0.8333, 0.4846], ["N", 1.0, 0.3333, 0.4846], ["Ga", 0.1667, 0.6667, 0.4419], ["Ga", 0.3333, 1.0, 0.4419], ["Ga", 0.1667, 0.1667, 0.4419], ["Ga", 0.3333, 0.5, 0.4419], ["Ga", 0.5, 0.8333, 0.4419], ["Ga", 0.5, 0.3333, 0.4419], ["Ga", 0.6667, 0.6667, 0.4419], ["Ga", 0.8333, 1.0, 0.4419], ["Ga", 0.6667, 0.1667, 0.4419], ["Ga", 0.8333, 0.5, 0.4419], ["Ga", 0.0, 0.8333, 0.4419], ["Ga", 1.0, 0.3333, 0.4419], ["N", 0.0, 0.5, 0.428], ["N", 0.1667, 0.8333, 0.428], ["N", 0.0, 0.0, 0.428], ["N", 0.1667, 0.3333, 0.428], ["N", 0.3333, 0.6667, 0.428], ["N", 0.3333, 0.1667, 0.428], ["N", 0.5, 0.5, 0.428], ["N", 0.6667, 0.8333, 0.428], ["N", 0.5, 0.0, 0.428], ["N", 0.6667, 0.3333, 0.428], ["N", 0.8333, 0.6667, 0.428], ["N", 0.8333, 0.1667, 0.428], ["Ga", 0.0, 0.5, 0.3853], ["Ga", 0.1667, 0.8333, 0.3853], ["Ga", 0.0, 0.0, 0.3853], ["Ga", 0.1667, 0.3333, 0.3853], ["Ga", 0.3333, 0.6667, 0.3853], ["Ga", 0.3333, 0.1667, 0.3853], ["Ga", 0.5, 0.5, 0.3853], ["Ga", 0.6667, 0.8333, 0.3853], ["Ga", 0.5, 0.0, 0.3853], ["Ga", 0.6667, 0.3333, 0.3853], ["Ga", 0.8333, 0.6667, 0.3853], ["Ga", 0.8333, 0.1667, 0.3853], ["N", 0.1667, 0.6667, 0.3714], ["N", 0.3333, 1.0, 0.3714], ["N", 0.1667, 0.1667, 0.3714], ["N", 0.3333, 0.5, 0.3714], ["N", 0.5, 0.8333, 0.3714], ["N", 0.5, 0.3333, 0.3714], ["N", 0.6667, 0.6667, 0.3714], ["N", 0.8333, 1.0, 0.3714], ["N", 0.6667, 0.1667, 0.3714], ["N", 0.8333, 0.5, 0.3714], ["N", 0.0, 0.8333, 0.3714], ["N", 1.0, 0.3333, 0.3714], ["H", 0.3333, 1.0, 0.3491], ["H", 0.1667, 0.1667, 0.3491], ["H", 0.3333, 0.5, 0.3491], ["H", 0.5, 0.8333, 0.3491], ["H", 0.6667, 0.6667, 0.3491], ["H", 0.6667, 0.1667, 0.3491], ["H", 0.8333, 0.5, 0.3491], ["H", 0.0, 0.8333, 0.3491], ["H", 1.0, 0.3333, 0.3491], ["Ga", 0.9937, 0.4984, 0.9991], ["Ga", 0.1593, 0.8332, 0.9974], ["Ga", 0.9887, 0.9957, 0.9998], ["Ga", 0.1618, 0.337, 0.0009], ["Ga", 0.3321, 0.668, 0.0], ["Ga", 0.3224, 0.1638, 0.9975], ["Ga", 0.4933, 0.4982, 0.9999], ["Ga", 0.659, 0.8322, 0.0006], ["Ga", 0.4923, 0.998, 0.0023], ["Ga", 0.6608, 0.3298, 0.0008], ["Ga", 0.8276, 0.6631, 0.9976], ["Ga", 0.8305, 0.169, 0.0025], ["N", 0.1609, 0.667, 0.0128], ["N", 0.3235, 0.999, 0.0135], ["N", 0.1585, 0.1657, 0.0134], ["N", 0.3299, 0.5004, 0.0146], ["N", 0.4948, 0.8333, 0.0154], ["N", 0.492, 0.3294, 0.0131], ["N", 0.6626, 0.6643, 0.0127], ["N", 0.8262, 0.9984, 0.0151], ["N", 0.6602, 0.1647, 0.0153], ["N", 0.828, 0.4989, 0.0133], ["N", 0.9926, 0.8296, 0.013], ["N", 0.9973, 0.3373, 0.0152], ["Ga", 0.166, 0.6671, 0.0557], ["Ga", 0.3311, 0.9998, 0.0562], ["Ga", 0.166, 0.1664, 0.056], ["Ga", 0.3331, 0.5003, 0.0568], ["Ga", 0.4995, 0.8331, 0.0572], ["Ga", 0.4984, 0.3323, 0.056], ["Ga", 0.6668, 0.6663, 0.056], ["Ga", 0.8329, 0.9996, 0.057], ["Ga", 0.6659, 0.1665, 0.0573], ["Ga", 0.8333, 0.5004, 0.0562], ["Ga", 0.9994, 0.8326, 0.0558], ["Ga", 0.0003, 0.3346, 0.0571], ["N", 0.0, 0.5, 0.0706], ["N", 0.1667, 0.8333, 0.0706], ["N", 0.0, 0.0, 0.0706], ["N", 0.1667, 0.3333, 0.0706], ["N", 0.3333, 0.6667, 0.0706], ["N", 0.3333, 0.1667, 0.0706], ["N", 0.5, 0.5, 0.0706], ["N", 0.6667, 0.8333, 0.0706], ["N", 0.5, 0.0, 0.0706], ["N", 0.6667, 0.3333, 0.0706], ["N", 0.8333, 0.6667, 0.0706], ["N", 0.8333, 0.1667, 0.0706], ["Ga", 0.0, 0.5, 0.1133], ["Ga", 0.1667, 0.8333, 0.1133], ["Ga", 0.0, 0.0, 0.1133], ["Ga", 0.1667, 0.3333, 0.1133], ["Ga", 0.3333, 0.6667, 0.1133], ["Ga", 0.3333, 0.1667, 0.1133], ["Ga", 0.5, 0.5, 0.1133], ["Ga", 0.6667, 0.8333, 0.1133], ["Ga", 0.5, 0.0, 0.1133], ["Ga", 0.6667, 0.3333, 0.1133], ["Ga", 0.8333, 0.6667, 0.1133], ["Ga", 0.8333, 0.1667, 0.1133], ["N", 0.1667, 0.6667, 0.1272], ["N", 0.3333, 1.0, 0.1272], ["N", 0.1667, 0.1667, 0.1272], ["N", 0.3333, 0.5, 0.1272], ["N", 0.5, 0.8333, 0.1272], ["N", 0.5, 0.3333, 0.1272], ["N", 0.6667, 0.6667, 0.1272], ["N", 0.8333, 1.0, 0.1272], ["N", 0.6667, 0.1667, 0.1272], ["N", 0.8333, 0.5, 0.1272], ["N", 0.0, 0.8333, 0.1272], ["N", 1.0, 0.3333, 0.1272], ["Ga", 0.1667, 0.6667, 0.1699], ["Ga", 0.3333, 1.0, 0.1699], ["Ga", 0.1667, 0.1667, 0.1699], ["Ga", 0.3333, 0.5, 0.1699], ["Ga", 0.5, 0.8333, 0.1699], ["Ga", 0.5, 0.3333, 0.1699], ["Ga", 0.6667, 0.6667, 0.1699], ["Ga", 0.8333, 1.0, 0.1699], ["Ga", 0.6667, 0.1667, 0.1699], ["Ga", 0.8333, 0.5, 0.1699], ["Ga", 0.0, 0.8333, 0.1699], ["Ga", 1.0, 0.3333, 0.1699], ["N", 0.0, 0.5, 0.1839], ["N", 0.1667, 0.8333, 0.1839], ["N", 0.0, 0.0, 0.1839], ["N", 0.1667, 0.3333, 0.1839], ["N", 0.3333, 0.6667, 0.1839], ["N", 0.3333, 0.1667, 0.1839], ["N", 0.5, 0.5, 0.1839], ["N", 0.6667, 0.8333, 0.1839], ["N", 0.5, 0.0, 0.1839], ["N", 0.6667, 0.3333, 0.1839], ["N", 0.8333, 0.6667, 0.1839], ["N", 0.8333, 0.1667, 0.1839], ["Ga", 0.0, 0.5, 0.2265], ["Ga", 0.1667, 0.8333, 0.2265], ["Ga", 0.0, 0.0, 0.2265], ["Ga", 0.1667, 0.3333, 0.2265], ["Ga", 0.3333, 0.6667, 0.2265], ["Ga", 0.3333, 0.1667, 0.2265], ["Ga", 0.5, 0.5, 0.2265], ["Ga", 0.6667, 0.8333, 0.2265], ["Ga", 0.5, 0.0, 0.2265], ["Ga", 0.6667, 0.3333, 0.2265], ["Ga", 0.8333, 0.6667, 0.2265], ["Ga", 0.8333, 0.1667, 0.2265], ["N", 0.1667, 0.6667, 0.2405], ["N", 0.3333, 1.0, 0.2405], ["N", 0.1667, 0.1667, 0.2405], ["N", 0.3333, 0.5, 0.2405], ["N", 0.5, 0.8333, 0.2405], ["N", 0.5, 0.3333, 0.2405], ["N", 0.6667, 0.6667, 0.2405], ["N", 0.8333, 1.0, 0.2405], ["N", 0.6667, 0.1667, 0.2405], ["N", 0.8333, 0.5, 0.2405], ["N", 0.0, 0.8333, 0.2405], ["N", 1.0, 0.3333, 0.2405], ["H", 0.3333, 1.0, 0.2628], ["H", 0.1667, 0.1667, 0.2628], ["H", 0.3333, 0.5, 0.2628], ["H", 0.5, 0.8333, 0.2628], ["H", 0.6667, 0.6667, 0.2628], ["H", 0.6667, 0.1667, 0.2628], ["H", 0.8333, 0.5, 0.2628], ["H", 0.0, 0.8333, 0.2628], ["H", 1.0, 0.3333, 0.2628], ["Ti", 0.7386, 0.8445, 0.7891], ["O", 0.7588, 0.4673, 0.8054], ["O", 0.1292, 0.4459, 0.7504], ["Ga", 0.9852, 0.7461, 0.8765], ["O", 0.467, 0.7658, 0.7032], ["O", 0.4754, 0.9863, 0.6485], ["O", 0.8461, 0.8793, 0.6961], ["O", 0.6726, 0.8866, 0.6515], ["O", 0.0903, 0.1544, 0.852], ["Ti", 0.826, 0.3317, 0.6732], ["O", 0.5513, 0.5878, 0.8436], ["O", 0.6243, 0.8493, 0.8174], ["Ti", 0.9152, 0.6301, 0.7905], ["Ti", 0.9141, 0.1501, 0.8256], ["Ti", 0.2447, 0.4178, 0.7858], ["Ti", 0.0064, 0.0074, 0.7275], ["O", 0.6266, 0.4202, 0.9119], ["N", 0.0384, 0.1672, 0.7035], ["N", 0.9072, 0.0026, 0.8052], ["Ga", 0.7325, 0.1208, 0.8869], ["Ga", 0.5101, 0.3387, 0.6716], ["Ti", 0.0835, 0.577, 0.7384], ["Ti", 0.178, 0.1889, 0.6709], ["O", 0.815, 0.304, 0.9131], ["O", 0.2251, 0.0546, 0.8131], ["O", 0.6637, 0.3251, 0.9604], ["Ti", 0.3777, 0.255, 0.7415], ["O", 0.8391, 0.0694, 0.8641], ["O", 0.1327, 0.9492, 0.7142], ["O", 0.8405, 0.6547, 0.956], ["O", 0.7478, 0.138, 0.8143], ["O", 0.6575, 0.4024, 0.855], ["N", 0.8435, 0.1918, 0.656], ["Ga", 0.1317, 0.1662, 0.9439], ["O", 0.7444, 0.6863, 0.7952], ["O", 0.7991, 0.6853, 0.6484], ["N", 0.6645, 0.007, 0.9196], ["Ti", 0.8002, 0.4903, 0.9308], ["O", 0.4403, 0.8037, 0.8563], ["Ga", 0.8622, 0.0445, 0.6753], ["O", 0.2503, 0.761, 0.7557], ["N", 0.9967, 0.8951, 0.8984], ["O", 0.0179, 0.0406, 0.6518], ["N", 0.3404, 0.6759, 0.9593], ["N", 0.3361, 0.5993, 0.7977], ["O", 0.4559, 0.6734, 0.9089], ["O", 0.3337, 0.3758, 0.7559], ["Ga", 0.4219, 0.639, 0.8362], ["O", 0.3938, 0.9743, 0.7006], ["Ti", 0.5474, 0.2501, 0.8802], ["Ga", 0.0963, 0.3599, 0.7121], ["Ga", 0.6564, 0.1603, 0.9428], ["N", 0.0099, 0.1833, 0.9151], ["O", 0.6735, 0.4748, 0.6964], ["N", 0.0003, 0.4636, 0.7023], ["O", 0.1514, 0.3403, 0.96], ["O", 0.8264, 0.9063, 0.7488], ["Ti", 0.7761, 0.6847, 0.6856], ["O", 0.1801, 0.5494, 0.9132], ["O", 0.9956, 0.4999, 0.9571], ["N", 0.4348, 0.9266, 0.8026], ["Ti", 0.6959, 0.5654, 0.8335], ["Ti", 0.2616, 0.2043, 0.839], ["O", 0.5719, 0.8121, 0.7598], ["O", 0.1685, 0.8198, 0.6527], ["Ga", 0.9875, 0.8402, 0.9388], ["O", 0.3646, 0.2688, 0.7024], ["O", 0.1862, 0.3229, 0.6497], ["Ga", 0.0573, 0.9857, 0.7915], ["Ti", 0.0517, 0.6454, 0.6783], ["Ga", 0.9841, 0.0518, 0.8854], ["Ti", 0.5617, 0.9649, 0.8326], ["O", 0.6535, 0.8453, 0.9609], ["N", 0.8357, 0.1837, 0.9618], ["O", 0.4914, 0.4889, 0.6549], ["O", 0.4701, 0.4806, 0.9594], ["O", 0.3771, 0.2045, 0.8668], ["N", 0.1542, 0.8316, 0.954], ["Ti", 0.7295, 0.414, 0.7281], ["Ti", 0.4552, 0.3364, 0.9353], ["O", 0.3434, 0.8463, 0.9133], ["O", 0.9597, 0.5036, 0.6492], ["O", 0.8734, 0.6913, 0.844], ["O", 0.7289, 0.2729, 0.7092], ["O", 0.3931, 0.6895, 0.6518], ["Ti", 0.0759, 0.4843, 0.8306], ["Ti", 0.5389, 0.8991, 0.6748], ["O", 0.1801, 0.7198, 0.7075], ["O", 0.9077, 0.3721, 0.8446], ["O", 0.3476, 0.0676, 0.7551], ["O", 0.0196, 0.8133, 0.7794], ["Ga", 0.3221, 0.9937, 0.6653], ["N", 0.3003, 0.1568, 0.9546], ["Ti", 0.2786, 0.7084, 0.8832], ["O", 0.2786, 0.472, 0.6985], ["Ga", 0.3327, 0.9971, 0.9388], ["O", 0.4852, 0.1583, 0.9177], ["O", 0.9019, 0.5423, 0.7519], ["O", 0.3421, 0.369, 0.9136], ["Ga", 0.8109, 0.0088, 0.9446], ["O", 0.1426, 0.7282, 0.8684], ["O", 0.6078, 0.6607, 0.7049], ["Ga", 0.1713, 0.6672, 0.9442], ["Ti", 0.2616, 0.9037, 0.7284], ["O", 0.6589, 0.3219, 0.6523], ["O", 0.0664, 0.3337, 0.8081], ["O", 0.9131, 0.6008, 0.9045], ["Ga", 0.3972, 0.7704, 0.7786], ["O", 0.115, 0.1007, 0.758], ["N", 0.334, 0.1624, 0.6531], ["O", 0.9297, 0.6758, 0.6974], ["O", 0.0494, 0.5974, 0.8046], ["Ga", 0.5024, 0.836, 0.9354], ["Ti", 0.974, 0.3129, 0.9354], ["Ti", 0.3406, 0.5339, 0.9308], ["O", 0.4869, 0.0072, 0.9617], ["Ga", 0.7157, 0.2963, 0.8287], ["O", 0.5321, 0.2115, 0.8077], ["Ti", 0.3893, 0.0627, 0.7952], ["Ti", 0.6615, 0.8354, 0.7239], ["N", 0.9702, 0.9885, 0.9581], ["Ti", 0.4292, 0.5952, 0.6819], ["O", 0.3134, 0.346, 0.8144], ["O", 0.2368, 0.5476, 0.8546], ["O", 0.5667, 0.3404, 0.747], ["O", 0.6902, 0.9914, 0.7016], ["N", 0.6061, 0.1339, 0.8609]]}, "structure_after_r2scan": {"lattice_angstrom": [[9.567, 5.524, 0.0], [-9.567, 5.524, 0.0], [0.0, 0.0, 45.856]], "sites_fractional": [["Ga", 0.9985, 0.5007, 0.6103], ["Ga", 0.167, 0.8299, 0.6128], ["Ga", 0.0039, 0.0032, 0.6118], ["Ga", 0.1697, 0.3344, 0.61], ["Ga", 0.3366, 0.665, 0.6123], ["Ga", 0.3347, 0.1668, 0.612], ["Ga", 0.5001, 0.5001, 0.613], ["Ga", 0.665, 0.8358, 0.6126], ["Ga", 0.5015, 0.9994, 0.609], ["Ga", 0.6668, 0.3311, 0.6108], ["Ga", 0.8318, 0.6686, 0.6102], ["Ga", 0.8363, 0.1671, 0.6142], ["N", 0.1688, 0.6656, 0.5984], ["N", 0.3317, 0.9983, 0.5977], ["N", 0.1692, 0.1669, 0.5969], ["N", 0.3363, 0.4999, 0.5973], ["N", 0.4993, 0.8317, 0.597], ["N", 0.5014, 0.3344, 0.5982], ["N", 0.6636, 0.6685, 0.5982], ["N", 0.8351, 0.0007, 0.5989], ["N", 0.671, 0.1667, 0.5976], ["N", 0.8312, 0.501, 0.5972], ["N", 0.0034, 0.8354, 0.5984], ["N", 0.0011, 0.334, 0.5982], ["Ga", 0.1677, 0.667, 0.5555], ["Ga", 0.3325, 0.9998, 0.5552], ["Ga", 0.1672, 0.1665, 0.5549], ["Ga", 0.3342, 0.5003, 0.5552], ["Ga", 0.5, 0.8326, 0.5549], ["Ga", 0.4999, 0.3338, 0.5555], ["Ga", 0.6654, 0.6669, 0.5555], ["Ga", 0.8334, 0.0003, 0.5559], ["Ga", 0.668, 0.1669, 0.5551], ["Ga", 0.8327, 0.5001, 0.5548], ["Ga", 0.0012, 0.8343, 0.5555], ["Ga", 0.9997, 0.3328, 0.5554], ["N", 0.0, 0.5, 0.5413], ["N", 0.1667, 0.8333, 0.5413], ["N", 0.0, 0.0, 0.5413], ["N", 0.1667, 0.3333, 0.5413], ["N", 0.3333, 0.6667, 0.5413], ["N", 0.3333, 0.1667, 0.5413], ["N", 0.5, 0.5, 0.5413], ["N", 0.6667, 0.8333, 0.5413], ["N", 0.5, 0.0, 0.5413], ["N", 0.6667, 0.3333, 0.5413], ["N", 0.8333, 0.6667, 0.5413], ["N", 0.8333, 0.1667, 0.5413], ["Ga", 0.0, 0.5, 0.4986], ["Ga", 0.1667, 0.8333, 0.4986], ["Ga", 0.0, 0.0, 0.4986], ["Ga", 0.1667, 0.3333, 0.4986], ["Ga", 0.3333, 0.6667, 0.4986], ["Ga", 0.3333, 0.1667, 0.4986], ["Ga", 0.5, 0.5, 0.4986], ["Ga", 0.6667, 0.8333, 0.4986], ["Ga", 0.5, 0.0, 0.4986], ["Ga", 0.6667, 0.3333, 0.4986], ["Ga", 0.8333, 0.6667, 0.4986], ["Ga", 0.8333, 0.1667, 0.4986], ["N", 0.1667, 0.6667, 0.4846], ["N", 0.3333, 1.0, 0.4846], ["N", 0.1667, 0.1667, 0.4846], ["N", 0.3333, 0.5, 0.4846], ["N", 0.5, 0.8333, 0.4846], ["N", 0.5, 0.3333, 0.4846], ["N", 0.6667, 0.6667, 0.4846], ["N", 0.8333, 1.0, 0.4846], ["N", 0.6667, 0.1667, 0.4846], ["N", 0.8333, 0.5, 0.4846], ["N", 0.0, 0.8333, 0.4846], ["N", 1.0, 0.3333, 0.4846], ["Ga", 0.1667, 0.6667, 0.4419], ["Ga", 0.3333, 1.0, 0.4419], ["Ga", 0.1667, 0.1667, 0.4419], ["Ga", 0.3333, 0.5, 0.4419], ["Ga", 0.5, 0.8333, 0.4419], ["Ga", 0.5, 0.3333, 0.4419], ["Ga", 0.6667, 0.6667, 0.4419], ["Ga", 0.8333, 1.0, 0.4419], ["Ga", 0.6667, 0.1667, 0.4419], ["Ga", 0.8333, 0.5, 0.4419], ["Ga", 0.0, 0.8333, 0.4419], ["Ga", 1.0, 0.3333, 0.4419], ["N", 0.0, 0.5, 0.428], ["N", 0.1667, 0.8333, 0.428], ["N", 0.0, 0.0, 0.428], ["N", 0.1667, 0.3333, 0.428], ["N", 0.3333, 0.6667, 0.428], ["N", 0.3333, 0.1667, 0.428], ["N", 0.5, 0.5, 0.428], ["N", 0.6667, 0.8333, 0.428], ["N", 0.5, 0.0, 0.428], ["N", 0.6667, 0.3333, 0.428], ["N", 0.8333, 0.6667, 0.428], ["N", 0.8333, 0.1667, 0.428], ["Ga", 0.0, 0.5, 0.3853], ["Ga", 0.1667, 0.8333, 0.3853], ["Ga", 0.0, 0.0, 0.3853], ["Ga", 0.1667, 0.3333, 0.3853], ["Ga", 0.3333, 0.6667, 0.3853], ["Ga", 0.3333, 0.1667, 0.3853], ["Ga", 0.5, 0.5, 0.3853], ["Ga", 0.6667, 0.8333, 0.3853], ["Ga", 0.5, 0.0, 0.3853], ["Ga", 0.6667, 0.3333, 0.3853], ["Ga", 0.8333, 0.6667, 0.3853], ["Ga", 0.8333, 0.1667, 0.3853], ["N", 0.1667, 0.6667, 0.3714], ["N", 0.3333, 1.0, 0.3714], ["N", 0.1667, 0.1667, 0.3714], ["N", 0.3333, 0.5, 0.3714], ["N", 0.5, 0.8333, 0.3714], ["N", 0.5, 0.3333, 0.3714], ["N", 0.6667, 0.6667, 0.3714], ["N", 0.8333, 1.0, 0.3714], ["N", 0.6667, 0.1667, 0.3714], ["N", 0.8333, 0.5, 0.3714], ["N", 0.0, 0.8333, 0.3714], ["N", 1.0, 0.3333, 0.3714], ["H", 0.3333, 1.0, 0.3491], ["H", 0.1667, 0.1667, 0.3491], ["H", 0.3333, 0.5, 0.3491], ["H", 0.5, 0.8333, 0.3491], ["H", 0.6667, 0.6667, 0.3491], ["H", 0.6667, 0.1667, 0.3491], ["H", 0.8333, 0.5, 0.3491], ["H", 0.0, 0.8333, 0.3491], ["H", 1.0, 0.3333, 0.3491], ["Ga", 0.9988, 0.4994, 0.9991], ["Ga", 0.1651, 0.8339, 0.9975], ["Ga", 0.994, 0.9964, 1.0], ["Ga", 0.1666, 0.3379, 0.001], ["Ga", 0.3377, 0.6683, 0.0002], ["Ga", 0.3286, 0.1652, 0.9975], ["Ga", 0.4984, 0.4987, 0.0001], ["Ga", 0.6638, 0.8331, 0.0011], ["Ga", 0.498, 0.9993, 0.0027], ["Ga", 0.667, 0.3313, 0.0008], ["Ga", 0.833, 0.6645, 0.9979], ["Ga", 0.8359, 0.1698, 0.0025], ["N", 0.166, 0.6675, 0.0128], ["N", 0.3288, 0.0001, 0.0135], ["N", 0.1639, 0.1668, 0.0132], ["N", 0.3348, 0.5005, 0.0147], ["N", 0.4995, 0.8342, 0.0156], ["N", 0.4977, 0.3303, 0.0131], ["N", 0.6674, 0.665, 0.0129], ["N", 0.8315, 0.9993, 0.0152], ["N", 0.6659, 0.1662, 0.0153], ["N", 0.8335, 0.5004, 0.0134], ["N", 0.998, 0.8304, 0.0131], ["N", 0.0023, 0.3386, 0.0152], ["Ga", 0.1665, 0.6671, 0.0557], ["Ga", 0.3317, 1.0, 0.0562], ["Ga", 0.1666, 0.1666, 0.056], ["Ga", 0.3336, 0.5002, 0.0568], ["Ga", 0.4999, 0.8332, 0.0573], ["Ga", 0.499, 0.3323, 0.056], ["Ga", 0.6673, 0.6663, 0.056], ["Ga", 0.8334, 0.9998, 0.057], ["Ga", 0.6666, 0.1667, 0.0573], ["Ga", 0.8339, 0.5006, 0.0562], ["Ga", 0.9999, 0.8326, 0.0559], ["Ga", 0.0009, 0.3348, 0.0571], ["N", 0.0, 0.5, 0.0706], ["N", 0.1667, 0.8333, 0.0706], ["N", 0.0, 0.0, 0.0706], ["N", 0.1667, 0.3333, 0.0706], ["N", 0.3333, 0.6667, 0.0706], ["N", 0.3333, 0.1667, 0.0706], ["N", 0.5, 0.5, 0.0706], ["N", 0.6667, 0.8333, 0.0706], ["N", 0.5, 0.0, 0.0706], ["N", 0.6667, 0.3333, 0.0706], ["N", 0.8333, 0.6667, 0.0706], ["N", 0.8333, 0.1667, 0.0706], ["Ga", 0.0, 0.5, 0.1133], ["Ga", 0.1667, 0.8333, 0.1133], ["Ga", 0.0, 0.0, 0.1133], ["Ga", 0.1667, 0.3333, 0.1133], ["Ga", 0.3333, 0.6667, 0.1133], ["Ga", 0.3333, 0.1667, 0.1133], ["Ga", 0.5, 0.5, 0.1133], ["Ga", 0.6667, 0.8333, 0.1133], ["Ga", 0.5, 0.0, 0.1133], ["Ga", 0.6667, 0.3333, 0.1133], ["Ga", 0.8333, 0.6667, 0.1133], ["Ga", 0.8333, 0.1667, 0.1133], ["N", 0.1667, 0.6667, 0.1272], ["N", 0.3333, 1.0, 0.1272], ["N", 0.1667, 0.1667, 0.1272], ["N", 0.3333, 0.5, 0.1272], ["N", 0.5, 0.8333, 0.1272], ["N", 0.5, 0.3333, 0.1272], ["N", 0.6667, 0.6667, 0.1272], ["N", 0.8333, 1.0, 0.1272], ["N", 0.6667, 0.1667, 0.1272], ["N", 0.8333, 0.5, 0.1272], ["N", 0.0, 0.8333, 0.1272], ["N", 1.0, 0.3333, 0.1272], ["Ga", 0.1667, 0.6667, 0.1699], ["Ga", 0.3333, 1.0, 0.1699], ["Ga", 0.1667, 0.1667, 0.1699], ["Ga", 0.3333, 0.5, 0.1699], ["Ga", 0.5, 0.8333, 0.1699], ["Ga", 0.5, 0.3333, 0.1699], ["Ga", 0.6667, 0.6667, 0.1699], ["Ga", 0.8333, 1.0, 0.1699], ["Ga", 0.6667, 0.1667, 0.1699], ["Ga", 0.8333, 0.5, 0.1699], ["Ga", 0.0, 0.8333, 0.1699], ["Ga", 1.0, 0.3333, 0.1699], ["N", 0.0, 0.5, 0.1839], ["N", 0.1667, 0.8333, 0.1839], ["N", 0.0, 0.0, 0.1839], ["N", 0.1667, 0.3333, 0.1839], ["N", 0.3333, 0.6667, 0.1839], ["N", 0.3333, 0.1667, 0.1839], ["N", 0.5, 0.5, 0.1839], ["N", 0.6667, 0.8333, 0.1839], ["N", 0.5, 0.0, 0.1839], ["N", 0.6667, 0.3333, 0.1839], ["N", 0.8333, 0.6667, 0.1839], ["N", 0.8333, 0.1667, 0.1839], ["Ga", 0.0, 0.5, 0.2265], ["Ga", 0.1667, 0.8333, 0.2265], ["Ga", 0.0, 0.0, 0.2265], ["Ga", 0.1667, 0.3333, 0.2265], ["Ga", 0.3333, 0.6667, 0.2265], ["Ga", 0.3333, 0.1667, 0.2265], ["Ga", 0.5, 0.5, 0.2265], ["Ga", 0.6667, 0.8333, 0.2265], ["Ga", 0.5, 0.0, 0.2265], ["Ga", 0.6667, 0.3333, 0.2265], ["Ga", 0.8333, 0.6667, 0.2265], ["Ga", 0.8333, 0.1667, 0.2265], ["N", 0.1667, 0.6667, 0.2405], ["N", 0.3333, 1.0, 0.2405], ["N", 0.1667, 0.1667, 0.2405], ["N", 0.3333, 0.5, 0.2405], ["N", 0.5, 0.8333, 0.2405], ["N", 0.5, 0.3333, 0.2405], ["N", 0.6667, 0.6667, 0.2405], ["N", 0.8333, 1.0, 0.2405], ["N", 0.6667, 0.1667, 0.2405], ["N", 0.8333, 0.5, 0.2405], ["N", 0.0, 0.8333, 0.2405], ["N", 1.0, 0.3333, 0.2405], ["H", 0.3333, 1.0, 0.2628], ["H", 0.1667, 0.1667, 0.2628], ["H", 0.3333, 0.5, 0.2628], ["H", 0.5, 0.8333, 0.2628], ["H", 0.6667, 0.6667, 0.2628], ["H", 0.6667, 0.1667, 0.2628], ["H", 0.8333, 0.5, 0.2628], ["H", 0.0, 0.8333, 0.2628], ["H", 1.0, 0.3333, 0.2628], ["Ti", 0.7595, 0.8449, 0.7902], ["O", 0.7929, 0.472, 0.8064], ["O", 0.1693, 0.4584, 0.7517], ["Ga", 0.0077, 0.7498, 0.8768], ["O", 0.4864, 0.7793, 0.7013], ["O", 0.4865, 0.9895, 0.649], ["O", 0.8682, 0.8898, 0.6965], ["O", 0.651, 0.862, 0.6524], ["O", 0.1113, 0.1609, 0.8534], ["Ti", 0.8338, 0.3322, 0.671], ["O", 0.5859, 0.6005, 0.8457], ["O", 0.6423, 0.8507, 0.8178], ["Ti", 0.9539, 0.6383, 0.7956], ["Ti", 0.9353, 0.1545, 0.8265], ["Ti", 0.2808, 0.4237, 0.787], ["Ti", 0.0286, 0.014, 0.7305], ["O", 0.642, 0.4239, 0.9122], ["N", 0.0614, 0.1767, 0.7049], ["N", 0.9241, 0.9996, 0.8076], ["Ga", 0.7518, 0.124, 0.8876], ["Ga", 0.5317, 0.3508, 0.6724], ["Ti", 0.1292, 0.5977, 0.7417], ["Ti", 0.1877, 0.191, 0.67], ["O", 0.8287, 0.304, 0.9129], ["O", 0.2502, 0.0659, 0.8151], ["O", 0.6782, 0.329, 0.9605], ["Ti", 0.4555, 0.2869, 0.7435], ["O", 0.8545, 0.0692, 0.8641], ["O", 0.1558, 0.9589, 0.7174], ["O", 0.8517, 0.6566, 0.9563], ["O", 0.7717, 0.1437, 0.8145], ["O", 0.6865, 0.4103, 0.8556], ["N", 0.8438, 0.1816, 0.6562], ["Ga", 0.143, 0.168, 0.9441], ["O", 0.7638, 0.687, 0.7964], ["O", 0.8276, 0.6969, 0.6492], ["N", 0.6761, 0.0081, 0.9198], ["Ti", 0.817, 0.496, 0.9317], ["O", 0.4657, 0.8109, 0.8574], ["Ga", 0.8921, 0.0648, 0.6795], ["O", 0.2845, 0.775, 0.7572], ["N", 0.0117, 0.8961, 0.8984], ["O", 0.0291, 0.0457, 0.652], ["N", 0.3503, 0.6764, 0.9596], ["N", 0.3666, 0.6056, 0.7995], ["O", 0.4666, 0.6745, 0.9091], ["O", 0.3763, 0.3752, 0.7594], ["Ga", 0.4527, 0.6475, 0.838], ["O", 0.4175, 0.9904, 0.7013], ["Ti", 0.573, 0.2593, 0.8813], ["Ga", 0.1282, 0.3714, 0.7138], ["Ga", 0.6666, 0.1611, 0.9429], ["N", 0.022, 0.1849, 0.9151], ["O", 0.6981, 0.4871, 0.6938], ["N", 0.0392, 0.4806, 0.7033], ["O", 0.1609, 0.3422, 0.96], ["O", 0.8461, 0.9023, 0.7498], ["Ti", 0.7974, 0.6948, 0.6862], ["O", 0.1923, 0.5525, 0.9133], ["O", 0.0035, 0.5007, 0.9571], ["N", 0.4584, 0.9365, 0.8041], ["Ti", 0.7228, 0.5706, 0.8336], ["Ti", 0.2847, 0.2131, 0.8412], ["O", 0.5934, 0.8163, 0.7602], ["O", 0.1796, 0.8225, 0.654], ["Ga", 0.0004, 0.8431, 0.9389], ["O", 0.4185, 0.28, 0.7054], ["O", 0.1936, 0.326, 0.6498], ["Ga", 0.0776, 0.9875, 0.795], ["Ti", 0.0679, 0.6412, 0.6819], ["Ga", 0.9982, 0.0524, 0.8857], ["Ti", 0.5862, 0.9718, 0.8337], ["O", 0.662, 0.8457, 0.9615], ["N", 0.8451, 0.1829, 0.9619], ["O", 0.506, 0.4937, 0.6542], ["O", 0.4808, 0.4811, 0.9596], ["O", 0.4022, 0.2142, 0.8684], ["N", 0.1652, 0.8337, 0.9542], ["Ti", 0.7956, 0.4604, 0.7246], ["Ti", 0.4679, 0.34, 0.935], ["O", 0.359, 0.8491, 0.9144], ["O", 0.9701, 0.5039, 0.6502], ["O", 0.9095, 0.6939, 0.8418], ["O", 0.7665, 0.2974, 0.708], ["O", 0.3565, 0.6486, 0.6515], ["Ti", 0.1073, 0.4803, 0.8318], ["Ti", 0.5699, 0.9278, 0.6778], ["O", 0.2, 0.7391, 0.7098], ["O", 0.937, 0.3682, 0.8458], ["O", 0.3882, 0.0905, 0.7559], ["O", 0.0535, 0.8208, 0.7833], ["Ga", 0.3341, 0.9959, 0.666], ["N", 0.3125, 0.1602, 0.9545], ["Ti", 0.3014, 0.7134, 0.8838], ["O", 0.3115, 0.4735, 0.7002], ["Ga", 0.3451, 0.9996, 0.9391], ["O", 0.5022, 0.1615, 0.918], ["O", 0.9544, 0.5615, 0.7545], ["O", 0.3534, 0.3725, 0.9136], ["Ga", 0.8203, 0.008, 0.9449], ["O", 0.1674, 0.7368, 0.8696], ["O", 0.6294, 0.6713, 0.7045], ["Ga", 0.1832, 0.6699, 0.9441], ["Ti", 0.2897, 0.9202, 0.7299], ["O", 0.6673, 0.3186, 0.6516], ["O", 0.0976, 0.3338, 0.8087], ["O", 0.9288, 0.6041, 0.9047], ["Ga", 0.4268, 0.7793, 0.7812], ["O", 0.1209, 0.1012, 0.7615], ["N", 0.3413, 0.1644, 0.6542], ["O", 0.9348, 0.6627, 0.7025], ["O", 0.0873, 0.6017, 0.8075], ["Ga", 0.5139, 0.8371, 0.9361], ["Ti", 0.9832, 0.3122, 0.9352], ["Ti", 0.3485, 0.5337, 0.9306], ["O", 0.4972, 0.0096, 0.9622], ["Ga", 0.7434, 0.3015, 0.8296], ["O", 0.5571, 0.2229, 0.8082], ["Ti", 0.4136, 0.0745, 0.7965], ["Ti", 0.683, 0.8392, 0.7248], ["N", 0.9805, 0.9896, 0.9583], ["Ti", 0.4428, 0.6046, 0.6797], ["O", 0.3457, 0.3593, 0.8176], ["O", 0.266, 0.5517, 0.8564], ["O", 0.6458, 0.3915, 0.7479], ["O", 0.7199, 0.0057, 0.7044], ["N", 0.6298, 0.1413, 0.8611]]}, "definitions": "The barrier for holes is the channel's valence edge less the insulator's, and that for electrons is the insulator's conduction edge less the channel's. By our own rule, the glass's valence edge passes over one filled level for every 20 anions, which in oxides usually puts it 0.2 to 0.7 eV under the highest, and with nitrogen can put it further. Its conduction edge passes over up to as many empty levels that are spread over fewer than ten atoms.", "run_times": ["r²SCAN and HSE06 on the channel's crystal (4 atoms): 11 s on 16 vCPUs (Intel Xeon).", "melt, quench and vibrations of the glass with PET-MAD, 6 runs (113 atoms): 3,117 to 3,287 s each on 4 vCPUs (AMD EPYC).", "r²SCAN relaxation of the glass in the DFT code, 6 runs (113 atoms): 217 to 838 s each on 16 vCPUs (AMD EPYC, Intel Xeon).", "levels of the glass in the DFT code, once with HSE06 and twice with dielectric-dependent PBE0, 6 runs (113 atoms): 338 to 875 s each on 16 vCPUs (AMD EPYC, Intel Xeon).", "melt and quench of the insulator on the channel with PET-MAD, 10 runs (295 atoms): 1,272 to 5,015 s each on 16 vCPUs (AMD EPYC).", "r²SCAN relaxation of the stack in the DFT code, 10 runs (385 atoms): 365 to 771 s each on 16 vCPUs (AMD EPYC, Intel Xeon)."]}